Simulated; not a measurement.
{"formula": "SrCaAgSb", "space_group": "F-43m", "property": "refractive index and optical absorption", "method": {"name": "r²SCAN with spin–orbit coupling, by independent particles, with the shift that would give HSE06's gap without the coupling, and without excitons, local fields or phonons", "program": "dft", "known_error": "In our tests it missed 15 measured gaps of compounds of Tl, Pb or Bi by 0.4 eV on average, mostly too low, and eight refractive indices were 4% too high."}, "notes": ["Each transition is smeared by 0.1 eV, which limits how well an onset is placed.", "The onsets share the error of HSE06's gap. In our tests on 80 compounds of Cu or Ag, HSE06 missed the measured gap by 0.35 eV on average, and was usually too narrow."], "caution": "Some of these results are doubtful; see the notes after them.", "structure": {"cell": {"a": 7.694}, "sites": [["Sr", "4a", 0, 0, 0], ["Ca", "4b", 0.5, 0.5, 0.5], ["Ag", "4c", 0.25, 0.25, 0.25], ["Sb", "4d", 0.75, 0.75, 0.75]], "relaxed_in": "r²SCAN+rVV10", "starting_structure": "a calculated one from the Alexandria database"}, "values": {"refractive_index_at_long_wavelengths": 7.34, "electronic_permittivity": 53.9, "refractive_index_at_589_nm": 2.79, "abbe_number": null, "onset_of_direct_absorption_at_1_per_μm_eV": 0.21, "onset_above_band_gap_eV": 0.04, "onset_of_direct_absorption_at_10_per_μm_eV": 0.46, "direct_absorption_at_589_nm_per_μm": 32, "efficiency_of_an_ideal_solar_cell_0.5_μm_thick_by_direct_absorption_percent": 0.9}, "ground_state": {"method": "r²SCAN+rVV10", "program": "dft", "energy_above_hull_meV_per_atom": 113, "magnetic_order": "none"}, "notes_on_the_results": {"notes": ["Every transition is moved down by 0.07 eV, which without the coupling would make the least direct gap 0.24 eV, as in HSE06. The coupling narrows r²SCAN's least direct gap by 0.07 eV, to 0.24 eV, which the shift makes 0.17 eV. The band gap is taken as 0.17 eV too, since the change in r²SCAN's would leave the one in HSE06 at 0.19 eV, above that direct gap.", "The absorption at 589 nm is rough: near that height above the edge, a sum on this k-mesh without the coupling is up to 20% off the converged absorption. The absorption that is given below without the coupling is the converged one.", "Up to 7 eV, the mean ε₂, smoothed by 0.1 eV, has peaks of 64 at 0.7 eV, 14 at 2.8 eV and 5.8 at 5.8 eV.", "Light of 589 nm lies above the direct gap, so the index there is the real part of a complex one, which we haven't tested and which can change fast with the wavelength. The index rises by 0.5984 from 656 to 486 nm, for an Abbe number of 3.0, which doesn't count, since the crystal absorbs at or near those wavelengths.", "Sunlight (AM1.5G) offers 69.0 mA/cm² above the band gap of 0.17 eV, of which a film 500 nm thick on a mirror, with no reflection at its front, absorbs 69.0. With only the radiative loss of a perfect absorber with that gap, a film's efficiency would be 0.9%.", "Without the coupling, by the same functional and shift, absorption would reach 1 per μm at 0.24 eV, which is 0.05 eV above its band gap of 0.19 eV; at 589 nm the absorption would be 32 per μm and the index 2.71; a film's efficiency would be 1.3%.", "The remaining notes are on the crystal's structure and ground state.", "In r²SCAN+rVV10, a gap as narrow as this crystal's is often half the real one, or less."]}, "run_times": {"this_property": ["r²SCAN single point, 2 runs (4 atoms): 6 s (5×5×5 k-mesh) and 10 s (7×7×7 k-mesh) on 4 vCPUs (AMD EPYC).", "r²SCAN single point with band energies, 6 runs (4 atoms, 6×6×6 k-mesh): from 6 s (bands at 6 k-points) to 11 s (bands at 42 k-points) on 4 vCPUs (AMD EPYC), summing to 57 s.", "HSE06 single point with band energies, 3 runs (4 atoms, 5×5×5 k-mesh): from 18 s to 22 s (both of those: bands at 3 k-points) on 16 vCPUs (AMD EPYC), summing to 60 s.", "r²SCAN+SOC single point with band energies (4 atoms, 5×5×5 k-mesh, with a search for the band edges over many further k-points): 12 s on 16 vCPUs (AMD EPYC).", "r²SCAN+SOC ground state and band symmetries (4 atoms, 6×6×6 k-mesh): 13 s on 16 vCPUs (AMD EPYC).", "r²SCAN+SOC single point with independent-particle optics (4 atoms, 6×6×6 k-mesh, 30×30×30 k-mesh for the optics, 62 empty bands): 7.6 min on 16 vCPUs (AMD EPYC).", "r²SCAN single point with independent-particle optics (4 atoms, 6×6×6 k-mesh, 30×30×30 k-mesh for the optics, 31 empty bands): 61 s on 16 vCPUs (AMD EPYC).", "r²SCAN single point with independent-particle optics (4 atoms, 7×7×7 k-mesh, 31 empty bands, k·p interpolation between the k-points): 3.3 min on 4 vCPUs (AMD EPYC).", "Together these used 3.0 vCPU-hours."]}}